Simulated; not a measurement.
{"formula": "Ca3Rh3Zn8", "space_group": "Immm", "property": "plasma frequency and Fermi velocity", "method": {"name": "r²SCAN", "program": "The DFT code and BoltzTraP2 26.3.1", "known_error": "In our tests on 28 metals, its plasma frequencies missed the measured ones by 13% in the median and were mostly too high, most of all in the magnets Fe and FeSn, at 1.7 and 2.6 times the measured."}, "notes": ["BoltzTraP2 interpolated the bands from 2547 irreducible k-points. The sums over the Fermi surface are at 300 K, without spin–orbit coupling. The plasma frequency is Drude's, unscreened. All electrons are taken to have one mean free path λ, which isn't calculated. Correlations that make electrons heavier are left out."], "values": {"plasma_frequency_eV": 3.71, "rms_fermi_velocity_1e5_m_per_s": 4.92, "resistivity_times_mean_free_path_1e-16_ohm_m2": 19.2, "lowest_plasma_frequency_eV": 2.24, "highest_plasma_frequency_eV": 4.92, "resistivity_times_mean_free_path_along_best_axis_1e-16_ohm_m2": 11.8, "resistivity_times_mean_free_path_along_worst_axis_1e-16_ohm_m2": 42.7}, "structure": {"cell": {"a": 4.25, "b": 9.541, "c": 12.359}, "sites": [["Ca", "2a", 0, 0, 0], ["Ca", "4i", 0, 0, 0.3294], ["Rh", "2d", 0.5, 0, 0.5], ["Rh", "4h", 0, 0.2198, 0.5], ["Zn", "8l", 0, 0.2778, 0.1167], ["Zn", "8l", 0, 0.3584, 0.3273]], "relaxed_in": "r²SCAN", "starting_structure": "a calculated one from the Alexandria database"}, "ground_state": {"method": "r²SCAN", "program": "dft", "energy_above_hull_meV_per_atom": 70, "magnetic_order": "none"}, "notes_on_the_results": {"notes": ["The plasma frequency is 4.92 eV along a, 3.48 along c and 2.24 along b, with a root mean square of 3.71. On their own k-mesh, these sums have 0.39 states per eV and atom at the Fermi level.", "The resistivity times λ is 11.8 × 10⁻¹⁶ Ω m² along a, 20.7 along c and 42.7 along b, with a harmonic mean of 19.2."]}, "run_times": {"this_property": ["r²SCAN single point with band energies, 10 runs (14 atoms, 192 k-points): from 11 s (bands at 54 k-points) to 75 s (bands at 1,031 k-points) on 16 vCPUs, summing to 5.2 min.", "BoltzTraP2, band interpolation and Boltzmann transport, 5 runs (14 atoms, 7 bands): from 4 s (54 irreducible k-points) to 41 s (2,547 irreducible k-points) on 4 vCPUs (AMD EPYC), summing to 63 s.", "Together these used 88 vCPU-minutes."]}}